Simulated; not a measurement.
{"formula": "InSnSeI", "space_group": "P3m1", "property": "band gap", "method": {"name": "HSE06, without phonons or spin–orbit coupling, but for the values that name the coupling", "program": "dft", "known_error": "In our tests on 27 semiconductors to which it gave under 1 eV, HSE06 missed the measured gap by 0.2 eV on average."}, "notes": ["HSE06's band edges were sought on its k-mesh, at points where the ground state's bands lie at or near their edges, and where its own levels pointed to a narrower gap. So a place that symmetry doesn't fix is usually taken from those bands, and is only rough.", "The change that spin–orbit coupling makes to the gap is from HSE06 made self-consistent with it.", "In our tests on 16 gaps under 4 eV, HSE06 with the coupling was 0.2 eV narrower than measured on average, and it can be 1 eV narrower in an ionic crystal.", "Coordinates of k are in the reciprocal axes of the conventional cell."], "caution": "Some of these results are doubtful; see the notes after them.", "values": {"band_gap_eV": 0.14, "gap_type": "indirect", "valence_top_at": "near k = (0.03, 0.02, 0)", "conduction_bottom_at": "M", "least_direct_gap_eV": 0.93, "least_direct_gap_at": "near k = (0.02, 0.02, 0)", "band_gap_with_spin_orbit_eV": 0.0}, "structure": {"cell": {"a": 4.2, "c": 8.681}, "sites": [["In", "1a", 0, 0, 0], ["Sn", "1a", 0, 0, 0.4464], ["Se", "1b", "1/3", "2/3", 0.2743], ["I", "1c", "2/3", "1/3", 0.741]], "relaxed_in": "r²SCAN+rVV10", "starting_structure": "a calculated one from the Alexandria database"}, "ground_state": {"method": "r²SCAN+rVV10", "program": "dft", "energy_above_hull_meV_per_atom": 134, "band_gap_eV": 0.0, "band_gap_with_spin_orbit_eV": 0.0, "magnetic_order": "none"}, "notes_on_the_results": {"notes": ["With the coupling, any gap is under 0.05 eV.", "The remaining notes are on the crystal's structure and ground state.", "The ground state's bands, in r²SCAN+rVV10, touch or overlap only slightly, and that functional can close a real gap."]}, "run_times": {"this_property": ["HSE06 single point with band energies, 3 runs (4 atoms, 144 k-points): from 44 s (bands at 10 k-points) to 57 s (bands at 11 k-points) on 16 vCPUs (Intel Xeon), summing to 2.5 min.", "HSE06+SOC single point with band energies (4 atoms, 144 k-points, bands at 3 k-points): 5.0 min on 16 vCPUs (Intel Xeon).", "Together these used 2.0 vCPU-hours."]}}